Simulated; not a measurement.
{"formula": "CaCu2F6", "space_group": "C2/m", "property": "magnetic ordering temperature, exchange couplings and magnons", "method": {"name": "r²SCAN+U (U = 3 eV on Cu) fit to collinear orders' energies, with a classical Monte Carlo", "program": "The DFT code and UppASD 6.0.2", "known_error": "Our tests had too few crystals with such spins to give its error."}, "notes": ["The couplings are from the energies of collinear orders, with the relaxed crystal held. 16 runs were made, in cells of up to 18 atoms. The k-meshes have 40 to 80 points.", "The Curie–Weiss temperature is much rougher than an ordering temperature, and can have the wrong sign where couplings compete.", "With the same couplings, quantum spins S would have mean-field and Curie–Weiss temperatures (S + 1)/S times as large as these classical ones.", "With a U the couplings and magnons may still be too strong. Classical spins order too low, which can hide that in the temperature.", "The remaining notes are on the crystal's structure and ground state.", "In our tests on five chlorides and bromides, the gap in r²SCAN with a U was up to 1.5 eV too narrow. We have tested no fluoride, whose gap may be several eV too narrow.", "r²SCAN+U can choose the wrong magnetic order, or give one to a crystal that really has none."], "caution": "Some of these results are doubtful; see the notes after them.", "values": {"neel_temperature_K": null}, "structure": {"cell": {"a": 10.571, "b": 3.838, "c": 7.166, "beta": 123.88}, "sites": [["Ca", "2a", 0, 0, 0], ["Cu", "4i", 0.1744, 0, 0.6072], ["F", "4i", 0.0037, 0, 0.6883], ["F", "4i", 0.2895, 0, 0.3939], ["F", "4i", 0.3513, 0, 0.9003]], "relaxed_in": "r²SCAN+U (U = 3 eV on Cu)", "starting_structure": "a calculated one from the Alexandria database"}, "ground_state": {"method": "r²SCAN+U", "program": "dft", "energy_above_hull_meV_per_atom": 44, "magnetic_order": "antiferromagnetic"}, "notes_on_the_results": {"notes": ["Without a U, this fit gave KCuF₃ five times its measured temperature, so with spins on Cu none of the figures below is given as a value.", "They are fitted to E = −Σ J e·e over pairs of unit vectors, so a positive J favours parallel spins. There are 7 couplings, out to 6.0 Å, which take in those of longer bonds. Of the couplings, 2 are too small to tell from none, and taken as none. The fit misses the energies by 0.01 meV per spin, where those energies span 16 meV per spin. The spins are Cu 1.0 μB, by the orders' net moments.", "The chief couplings in meV, each with the first atom's number of such neighbours and how their spins lie: Cu–Cu −0.07 (1 at 3.10 Å, opposed), −0.12 (2 at 3.37 Å, half opposed), −7.66 (2 at 3.84 Å, opposed), +0.01 (2 at 4.94 Å, parallel), −0.05 (1 at 5.99 Å, opposed).", "All of one atom's couplings add up to: Cu +15.4 meV. In such a sum each counts as positive where it favours this order. In the model, parallel spins lie 16 meV per spin above this order, with the structure held.", "In the model this order is stable against every small turn, so no spiral, canting or other order lies lower.", "In a classical Monte Carlo (UppASD) it orders at 5.3 K, against 60 K in mean field. Its couplings of over a twentieth of the strongest join the spins only into chains. The Monte Carlo's figure then rests on what little holds the order together, and on the shape of the sample that was simulated, so it isn't given as a value. Whether and where the real crystal orders would also depend on quantum fluctuations and on the anisotropy, which is left out. The Curie–Weiss temperature is −61 K for these classical spins.", "Magnons, by UppASD's linear spin-wave theory without anisotropy: their band is 31 meV wide, and long waves travel at 18 km/s in the fastest direction. The long waves' speed in the slowest direction couldn't be settled."]}, "run_times": {"this_property": ["r²SCAN+U single point, 5 runs (18 atoms, spin-polarised): from 8 s to 15 s (both of those: 45 k-points) on 16 vCPUs (AMD EPYC), summing to 60 s.", "r²SCAN+U single point, 11 runs (spin-polarised): from 15 s to 24 s (both of those: 18 atoms, 40 k-points) on 4 vCPUs (AMD EPYC), summing to 3.4 min.", "UppASD, classical Heisenberg Monte Carlo temperature scan with the model's ground state and spin waves (4 spins and 16 couplings per cell, supercells of some thousands of spins): 30 s on 16 vCPUs (AMD EPYC).", "Together these used 38 vCPU-minutes."]}}